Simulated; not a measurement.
{"formula": "Cs3CdBr5", "space_group": "I4/mcm", "property": "electronic permittivity and Born charges", "method": {"name": "HSE06 perturbation theory, with the ions held, on the structure from r²SCAN+rVV10", "program": "dft", "known_error": "In our tests of HSE06 on 19 crystals without moments, the electronic permittivity was typically 2% from the measured one, and at worst 35% too low."}, "notes": ["The indices and the reflectance, at normal incidence, hold well below the gap and above the vibrations, and the polarisability is by Clausius and Mossotti's relation. A single permittivity is a mean over directions, and the single index and the reflectance follow from the mean electronic permittivity. The principal indices are listed lowest first, and the birefringence is their spread.", "Tensors have x along a and y in the plane of a and b, and a Born tensor is that of the atom at its site's listed position, with a row for each direction of the field. An element's sites are numbered in the structure's order.", "The structure's stability wasn't tested in HSE06.", "The remaining notes are on the crystal's structure and ground state.", "The gap of a halide in r²SCAN+rVV10 is typically 25 to 35% too narrow, by our tests."], "caution": "Some of these results are doubtful; see the notes after them.", "structure": {"cell": {"a": 9.419, "c": 15.826}, "sites": [["Cs", "4a", 0, 0, 0.25], ["Cs", "8h", 0.1526, 0.6526, 0], ["Cd", "4b", 0, 0.5, 0.25], ["Br", "4c", 0, 0, 0], ["Br", "16l", 0.155, 0.655, 0.3489]], "relaxed_in": "r²SCAN+rVV10", "starting_structure": "a measured one from the Crystallography Open Database"}, "values": {"electronic_permittivity": 2.86, "refractive_index": 1.69, "principal_refractive_indices": [1.689, 1.689, 1.698], "birefringence": 0.009, "reflectance_below_the_gap": 0.066, "electronic_polarisability_Å3_per_formula_unit": 32.1, "electronic_permittivity_tensor": [[2.85, 0, 0], [0, 2.85, 0], [0, 0, 2.88]], "born_charges_e": [{"site": "Cs1", "mean": 1.31, "tensor": [[1.32, 0, 0], [0, 1.32, 0], [0, 0, 1.29]]}, {"site": "Cs2", "mean": 1.3, "tensor": [[1.32, -0.02, 0], [-0.02, 1.32, 0], [0, 0, 1.28]]}, {"site": "Cd", "mean": 1.97, "tensor": [[1.9, 0, 0], [0, 1.9, 0], [0, 0, 2.13]]}, {"site": "Br1", "mean": -1.31, "tensor": [[-1.36, 0.09, 0], [-0.09, -1.36, 0], [0, 0, -1.2]]}, {"site": "Br2", "mean": -1.15, "tensor": [[-1.12, -0.24, -0.23], [-0.24, -1.12, -0.23], [-0.24, -0.24, -1.2]]}]}, "ground_state": {"method": "r²SCAN+rVV10", "program": "dft", "energy_above_hull_meV_per_atom": 12, "magnetic_order": "none"}, "notes_on_the_results": {"notes": ["Those differ slightly, which adds to the error of any difference between the runs, and can by itself fail a check.", "The field's k-mesh was a little too coarse. So HSE06's response is corrected by two thirds of the change that r²SCAN shows from that mesh to a converged one, since HSE06's electronic permittivity changed by about that share in our tests. Uncorrected, the mean electronic permittivity is 2.85."]}, "run_times": {"this_property": ["HSE06 single point (18 atoms, 9 k-points): 16 s on 16 vCPUs (Intel Xeon).", "HSE06 DFPT permittivity and Born charges with their ground state (18 atoms, 9 k-points): 8.0 min on 32 vCPUs (Intel Xeon).", "r²SCAN DFPT permittivity and Born charges with their ground state (18 atoms, 9 k-points): 47 s on 16 vCPUs (AMD EPYC).", "r²SCAN DFPT permittivity and Born charges with their ground state (18 atoms, 16 k-points, further k-points of its own for the field's response): 12 s on 16 vCPUs (AMD EPYC).", "Together these used 4.6 vCPU-hours."]}}